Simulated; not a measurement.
{"formula": "Cu2HgO4", "space_group": "I4_1/a", "property": "point defect", "of": {"defect": "La on Hg's site"}, "method": {"name": "r²SCAN supercell at one k-point, searched from several starting structures in PBEsol, relaxed in VASP, given its energies by single points in our DFT code, corrected for its size, and set against HSE06's band edges", "program": "VASP 6.6.1 for the supercells' structures, with our DFT code for their energies, our DFT code for the band edges and the permittivity, and pydefect 0.10.1 for the correction", "known_error": "Twenty donors' levels were 0.15 eV from measured ones on average, but the seven deeper than 0.1 eV were 0.4 off and the worst 1.4; formation energies were 0.5 eV off for Schottky and Frenkel pairs, nearly all in halides, and a like calculation of neutral oxygen vacancies was 0.8 eV off. All those tests but the oxygen vacancies' had VASP's energies for the supercells, and not our DFT code's. The cells weren't relaxed again in our DFT code, which would usually change the energies only slightly."}, "notes": ["Only the nearest neighbours are listed, so longer bonds may be left out."], "caution": "Some of these results are doubtful; see the notes after them.", "values": {"host_band_gap_eV": 1.61, "stable_charges": [1, 0], "further_charges_may_be_stable": true, "transition_levels": [{"charges": "+1/0", "above_valence_band_eV": null, "below_conduction_band_eV": null}], "formation_energy_with_fermi_level_at_valence_band_top_eV": {"+1": -1.43, "0": null}, "formation_energy_with_fermi_level_in_mid_gap_eV": -0.63, "growth_for_these_energies": {"chemical_potentials_from_elements_at_0_K_eV": {"La": -9.81, "Hg": -0.78}, "in_equilibrium_with": ["solid Cu₃O₄ (structure by analogy)", "solid HgO from the Materials Project", "solid LaCu₂O₄ from the Materials Project"]}}, "structure": {"origin_choice": 2, "cell": {"a": 5.762, "c": 9.348}, "sites": [["Cu", "8c", 0, 0, 0], ["Hg", "4b", 0, 0.25, 0.625], ["O", "16f", 0.1367, 0.0211, 0.824]], "relaxed_in": "r²SCAN", "starting_structure": "a calculated one, made by putting other elements into a structure from the Materials Project or the Crystallography Open Database and relaxing it with the learned potential PET-OMat"}, "ground_state": {"method": "r²SCAN", "program": "our DFT code", "energy_above_hull_meV_per_atom": 0, "magnetic_order": "none"}, "notes_on_the_results": {"notes": ["Charges from +1 to −1 were calculated, in a supercell of 84 atoms whose images lie 10.2 Å apart. There, at one mean-value k-point, away from Γ, VASP relaxed ten defect structures with PBEsol, and then, with r²SCAN, the best at each charge that the defect held. A relaxation stops, often at its first step in the second functional, once it is predicted to gain under 4 meV more in the first or 8 meV in the second, and that gain is counted. One that runs out of steps may have up to 50 meV left. The size correction (after Kumagai and Oba) uses a static permittivity of 14.0 to 18.8 by axis, from our DFT code's perturbation theory with r²SCAN. That functional gives this crystal a direct gap of only 0.51 eV, so the permittivity is a rough one, from a coarse k-mesh that avoids the points of high symmetry.", "Aligned by the mean electrostatic potential, HSE06's valence-band top lies 0.87 eV below r²SCAN's, and its conduction-band bottom 0.34 eV above r²SCAN's, whose gap is 0.39 eV with the supercell's settings. These values leave out spin–orbit coupling, which narrows the ground state's gap by 0.02 eV. Unless it is said below, a deep level stays put while those edges move, so its depth changes by that edge's shift.", "The formation energies and levels are from single points in our DFT code with r²SCAN, at the same k-point, on the structures that VASP relaxed: the perfect cell's and the defect's at a charge of +1. The elements' energies are our DFT code's too, as the chemical potentials are. The structures, the spins, the orbitals that decide which states count and the band masses are VASP's. So are r²SCAN's own gap and band edges above.", "The level (+1/0) isn't settled: at a charge of 0, no state was found that holds its electron, but with a calculated band mass of 3.9 free-electron masses that would be bound too tightly for a hydrogen-like model. It isn't known whether the defect can turn negative.", "At a charge of +1, it has 8 O at 2.43 to 2.55 Å, where Hg had 8 O at 2.41 to 2.52 Å.", "By these energies the crystal can't form from O₂ at 1000 K and 1 bar (−1.10 eV for O), so the growth that needs the least of that gas is taken, whether or not it is the best.", "Where La has a partly filled d or f shell, its levels are less sure, since r²SCAN misplaces such a shell. At a charge of −1 the extra electrons spread widely from each of the search's usual starting structures that settled in PBEsol, whose conduction band lies too low. So four distorted starting structures were relaxed again at a k-point where that band lies 0.16 eV higher. None gave a settled structure with those electrons localised in the gap. A DX centre isn't ruled out.", "These further numbers aren't settled. With a calculated band mass of 3.9 free-electron masses, a hydrogen-like model would bind the electron at a charge of 0 by roughly 0.22 eV, though it doesn't hold for so tight an orbit.", "These numbers aren't settled, and are only for information. With the Fermi level at the valence-band top, the formation energy came out at 0.02 eV or less at a charge of 0. A bound isn't a run's energy, but that of the next charge with a weakly bound carrier added.", "With the Fermi level less than 1.43 eV above the valence-band top its energy is below zero, so it would form until it had pushed the Fermi level back.", "The remaining notes are on the crystal's structure and ground state.", "Learned potentials relaxed some other structures of this formula and put them higher, and DFT didn't calculate them, so one may still be lower.", "In r²SCAN, a gap as narrow as this crystal's is often half the real one, or less."]}, "run_times": {"this_property": ["Our DFT code, r²SCAN single point (14 atoms, 4×4×4 k-mesh): 6 s on 4 vCPUs (Intel Xeon).", "Our DFT code, HSE06 single point with band energies (14 atoms, 5×5×5 k-mesh, bands at 1 k-point): 1.8 min on 16 vCPUs (Intel Xeon).", "Our DFT code, r²SCAN single point with band energies (14 atoms, 5×5×5 k-mesh, bands at 4 k-points): 6 s on 4 vCPUs (Intel Xeon).", "Our DFT code, r²SCAN DFPT permittivity and Born charges with their ground state (14 atoms, 4×4×4 k-mesh): 4.7 min on 16 vCPUs (Intel Xeon).", "Our DFT code, r²SCAN DFPT Γ-point phonons with their ground state (14 atoms, 4×4×4 k-mesh): 16 min on 16 vCPUs (Intel Xeon).", "pydefect, finite-size charge corrections, 9 runs: 2 to 3 s each on 4 vCPUs, summing to 19 s.", "Our DFT code, r²SCAN single point, 2 runs (84 atoms, 1 k-point): 57 s and 76 s (charged cell) on 4 vCPUs (Intel Xeon).", "Its runs, timed or not, include those on the perfect crystal, and any on an element, but not those behind its hull of competing phases."]}}